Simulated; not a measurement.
{"material": "amorphous SiO₂ on Ga₂AsP", "family": "amorphous insulators on silicon, germanium and other cubic channels", "design": {"channel": "Ga2AsP", "host": "Si", "guest": null, "share": 0.5, "nitrogen": 0}, "what": "one periodic stack of amorphous SiO₂ and Ga₂AsP(001), with two interfaces", "formula": "Ga48As20O106P20Si47", "method": "A stack is periodic, with two abrupt interfaces on Ga₂AsP(001), and has no native oxide, interlayer, hydrogen or fixed charge. Both of the channel's faces end in Ga. The insulator has just enough extra anions to take the electrons of the faces' cut bonds. The channel is an unstrained, ordered cell of eight atoms, and not a random alloy. The insulator was melted and quenched between the faces by the learned potential PET-MAD, with every mass set to 25 u, under restraints that keep the channel whole, its back bonds free of anions, the anions apart and the film unpolarised. Then r²SCAN relaxed it for up to about eight steps at one k-point, with the channel's inner planes held, and lined up the two sides by the potentials at their atoms. The insulator's edges are medians over 6 cells of the glass alone, which PET-MAD quenched and r²SCAN relaxed. They are from PBE0 with 1/ε∞ of exact exchange, in one snapshot of PET-MAD's zero-point and 300 K vibrations. The channel's edges are HSE06's at r²SCAN's lattice, with the valence edge raised as spin–orbit coupling raises r²SCAN's. The code is our DFT code, but for the channel's lattice and spin–orbit shift and the glass's ε∞, which are VASP's.", "check_against_measurements": {"summary": "This method failed its check, against internal photoemission from one group on 12 channels and photoemission from seven groups on silicon. Between channels, a change in the insulator's conduction edge over the channel's valence edge was 0.68 eV off (root mean square), where 0.5 was allowed and predicting no change gives 0.70. A change of insulator was 0.69 eV off for electrons, against 0.64, and 0.87 for holes, against 0.92. Without silica, both were about twice as far off as predicting no change. Against internal photoemission, the conduction edges of insulators other than silica lay 0.5 eV too low on silicon, on average, and 0.5 eV too high on germanium. Barriers for holes were 0.7 eV too high on average, and Al₂O₃'s and HfO₂'s on silicon 0.9 to 2.3 eV too high. Nine of the alloy channels weren't compared, SiGe among them. The channel's gap, which the barrier for electrons subtracts, is unchecked, as are the density, the permittivity and the bonds.", "properties": {}}, "caveats": ["The potential feels no long-range field, and it sets where the ions near the interface end up, and so the interface's dipole. Melting eight pairs again in r²SCAN moved their mean barriers by up to 0.7 eV, and the standard errors leave that out.", "A stack has a gap if r²SCAN gives it over 0.3 eV at its one k-point. The others are averaged in, and the mean is unsound if they are the majority.", "By our own rule, a cell is partly crystallised if its cations' strongest Bragg peak is over half a perfect crystal's. Glassy ones have 0.15 to 0.4 of it, and some lie between.", "The hybrid's gaps of these glasses can miss those of real films by about 2 eV either way. Silica's is 9.9 eV against a measured 8.9 (Afanas'ev and Stesmans, 2000)."], "this_stack": {"electron_barrier_ev": 4.69, "hole_barrier_ev": 3.325, "r2scan_gap_at_one_k_point_ev": 1.252}, "mean_of_all_stacks": {"electron_barrier_ev": 3.766, "hole_barrier_ev": 4.249, "percent_with_a_gap": 90.0}, "partly_crystallised": false, "strongest_bragg_peak_of_the_cations": 0.178, "mean_atom_of_the_channel_faces": {"bonds_to_insulator_anions": 1.688, "bonds_to_insulator_cations": 0.0, "bonds_along_the_face": 0.0, "share_with_under_four_bonds": 0.312}, "largest_force_left_ev_angstrom": 0.06, "quench_ps": 13.8, "structure_from_learned_potential": {"lattice_angstrom": [[11.115, 0.0, 0.0], [0.0, 11.115, 0.0], [0.0, 0.0, 33.285]], "sites_fractional": [["Ga", 0.0809, 0.033, 0.4264], ["Ga", 0.1995, 0.2232, 0.4163], ["Ga", 0.9743, 0.4787, 0.4129], ["Ga", 0.2684, 0.7759, 0.4188], ["Ga", 0.4751, 0.9855, 0.4276], ["Ga", 0.7793, 0.2745, 0.4128], ["Ga", 0.5274, 0.5189, 0.416], ["Ga", 0.7237, 0.7421, 0.4097], ["P", 0.1231, 0.3785, 0.3746], ["As", 0.3754, 0.1312, 0.3809], ["P", 0.1333, 0.8819, 0.3766], ["As", 0.3715, 0.6228, 0.3779], ["P", 0.6334, 0.3813, 0.3739], ["As", 0.8904, 0.1155, 0.38], ["P", 0.6187, 0.8934, 0.3772], ["As", 0.8762, 0.6322, 0.3732], ["Ga", 0.0016, 0.2463, 0.3351], ["Ga", 0.2523, 0.0061, 0.3354], ["Ga", 0.0116, 0.7586, 0.3348], ["Ga", 0.247, 0.5025, 0.3346], ["Ga", 0.5058, 0.2524, 0.3364], ["Ga", 0.751, 0.006, 0.3364], ["Ga", 0.5034, 0.7524, 0.337], ["Ga", 0.7469, 0.5035, 0.3322], ["P", 0.125, 0.125, 0.2922], ["As", 0.375, 0.375, 0.2922], ["P", 0.125, 0.625, 0.2922], ["As", 0.375, 0.875, 0.2922], ["P", 0.625, 0.125, 0.2922], ["As", 0.875, 0.375, 0.2922], ["P", 0.625, 0.625, 0.2922], ["As", 0.875, 0.875, 0.2922], ["Ga", 0.0044, 0.0, 0.2505], ["Ga", 0.2456, 0.25, 0.2505], ["Ga", 0.0044, 0.5, 0.2505], ["Ga", 0.2456, 0.75, 0.2505], ["Ga", 0.5044, 0.0, 0.2505], ["Ga", 0.7456, 0.25, 0.2505], ["Ga", 0.5044, 0.5, 0.2505], ["Ga", 0.7456, 0.75, 0.2505], ["P", 0.125, 0.375, 0.2087], ["As", 0.375, 0.125, 0.2087], ["P", 0.125, 0.875, 0.2087], ["As", 0.375, 0.625, 0.2087], ["P", 0.625, 0.375, 0.2087], ["As", 0.875, 0.125, 0.2087], ["P", 0.625, 0.875, 0.2087], ["As", 0.875, 0.625, 0.2087], ["Ga", 0.0044, 0.25, 0.167], ["Ga", 0.2456, 0.0, 0.167], ["Ga", 0.0044, 0.75, 0.167], ["Ga", 0.2456, 0.5, 0.167], ["Ga", 0.5044, 0.25, 0.167], ["Ga", 0.7456, 0.0, 0.167], ["Ga", 0.5044, 0.75, 0.167], ["Ga", 0.7456, 0.5, 0.167], ["P", 0.125, 0.125, 0.1252], ["As", 0.375, 0.375, 0.1252], ["P", 0.125, 0.625, 0.1252], ["As", 0.375, 0.875, 0.1252], ["P", 0.625, 0.125, 0.1252], ["As", 0.875, 0.375, 0.1252], ["P", 0.625, 0.625, 0.1252], ["As", 0.875, 0.875, 0.1252], ["Ga", 0.0123, 0.9932, 0.0841], ["Ga", 0.2494, 0.2476, 0.0834], ["Ga", 0.9988, 0.508, 0.0834], ["Ga", 0.2464, 0.7453, 0.0843], ["Ga", 0.5016, 0.0066, 0.0858], ["Ga", 0.7501, 0.2441, 0.084], ["Ga", 0.5146, 0.4891, 0.0841], ["Ga", 0.7429, 0.7495, 0.0845], ["P", 0.1315, 0.3805, 0.0422], ["As", 0.3796, 0.1252, 0.0395], ["P", 0.1195, 0.8626, 0.0395], ["As", 0.3925, 0.6261, 0.0464], ["P", 0.6339, 0.362, 0.0402], ["As", 0.8871, 0.1181, 0.0423], ["P", 0.6244, 0.8844, 0.0474], ["As", 0.8565, 0.6183, 0.0412], ["Ga", 0.9761, 0.2854, 0.0086], ["Ga", 0.2811, 0.9579, 0.0081], ["Ga", 0.9761, 0.7452, 0.9997], ["Ga", 0.2574, 0.5135, 0.008], ["Ga", 0.5444, 0.2164, 0.9985], ["Ga", 0.7573, 0.9838, 0.0049], ["Ga", 0.4915, 0.7777, 0.005], ["Ga", 0.7617, 0.4687, 0.9941], ["O", 0.7368, 0.5303, 0.4792], ["Si", 0.8314, 0.2743, 0.8715], ["O", 0.9805, 0.396, 0.7942], ["Si", 0.3226, 0.2903, 0.8372], ["Si", 0.2038, 0.0672, 0.9027], ["Si", 0.1009, 0.7562, 0.7991], ["O", 0.4852, 0.2007, 0.5382], ["O", 0.2004, 0.8956, 0.5476], ["O", 0.3318, 0.0903, 0.9255], ["O", 0.1372, 0.6949, 0.9028], ["O", 0.9729, 0.9356, 0.6955], ["O", 0.8107, 0.288, 0.7549], ["O", 0.4026, 0.9942, 0.575], ["O", 0.4289, 0.4251, 0.5891], ["O", 0.0656, 0.3689, 0.5303], ["Si", 0.0435, 0.5072, 0.7698], ["O", 0.9567, 0.3281, 0.8872], ["O", 0.1806, 0.4956, 0.4737], ["Si", 0.6046, 0.4984, 0.4995], ["O", 0.6296, 0.9517, 0.717], ["O", 0.9879, 0.5126, 0.5882], ["O", 0.3106, 0.2096, 0.5853], ["O", 0.8651, 0.6324, 0.5351], ["Si", 0.0258, 0.1141, 0.5945], ["Si", 0.1322, 0.5843, 0.9346], ["O", 0.4819, 0.3376, 0.6568], ["Si", 0.9242, 0.8647, 0.7351], ["O", 0.5468, 0.6722, 0.9042], ["O", 0.3907, 0.2828, 0.8812], ["O", 0.1882, 0.8841, 0.6763], ["O", 0.6345, 0.385, 0.5276], ["O", 0.9696, 0.5407, 0.7288], ["O", 0.2576, 0.5789, 0.9601], ["O", 0.4538, 0.7488, 0.7566], ["O", 0.1883, 0.4021, 0.5983], ["Si", 0.5379, 0.0009, 0.6822], ["Si", 0.7559, 0.8687, 0.4982], ["O", 0.2913, 0.087, 0.5141], ["Si", 0.1133, 0.6203, 0.4833], ["O", 0.1649, 0.7271, 0.4583], ["O", 0.1814, 0.3105, 0.8524], ["O", 0.0347, 0.836, 0.7651], ["O", 0.2982, 0.3762, 0.5284], ["O", 0.0046, 0.1612, 0.7701], ["Si", 0.4359, 0.1914, 0.9149], ["O", 0.6671, 0.1016, 0.9733], ["O", 0.5504, 0.5887, 0.703], ["Si", 0.3005, 0.3992, 0.7585], ["O", 0.0399, 0.6237, 0.8005], ["O", 0.6337, 0.3804, 0.7982], ["O", 0.6164, 0.724, 0.9774], ["O", 0.7507, 0.5228, 0.7522], ["O", 0.5391, 0.0491, 0.4728], ["O", 0.6259, 0.2872, 0.5956], ["O", 0.7868, 0.1745, 0.9047], ["O", 0.2176, 0.046, 0.8557], ["O", 0.1504, 0.9356, 0.9166], ["O", 0.383, 0.3134, 0.7275], ["O", 0.8365, 0.8739, 0.5377], ["O", 0.6176, 0.3392, 0.7197], ["Si", 0.3181, 0.8293, 0.6645], ["Si", 0.9183, 0.2654, 0.7865], ["O", 0.3187, 0.8128, 0.6155], ["Si", 0.648, 0.8433, 0.6226], ["O", 0.6137, 0.5137, 0.6281], ["Si", 0.3807, 0.7797, 0.7975], ["O", 0.6996, 0.1516, 0.5277], ["O", 0.7298, 0.9497, 0.9191], ["O", 0.7905, 0.8448, 0.6169], ["Si", 0.4271, 0.6406, 0.7231], ["Si", 0.6494, 0.6494, 0.9377], ["O", 0.1241, 0.1879, 0.9154], ["O", 0.6768, 0.5128, 0.9506], ["O", 0.369, 0.1642, 0.8173], ["Si", 0.143, 0.1493, 0.754], ["O", 0.9722, 0.5866, 0.466], ["Si", 0.1648, 0.0149, 0.5203], ["Si", 0.8382, 0.5971, 0.7217], ["O", 0.6191, 0.8308, 0.5071], ["O", 0.9839, 0.7653, 0.5867], ["O", 0.1393, 0.1044, 0.7079], ["O", 0.7655, 0.9924, 0.4738], ["O", 0.3813, 0.9197, 0.812], ["O", 0.5057, 0.4637, 0.4668], ["Si", 0.0855, 0.8264, 0.8899], ["O", 0.3446, 0.7032, 0.6875], ["O", 0.7791, 0.5777, 0.6778], ["Si", 0.5424, 0.7498, 0.5386], ["Si", 0.3745, 0.1205, 0.5524], ["O", 0.829, 0.9527, 0.7581], ["O", 0.8923, 0.3653, 0.4369], ["O", 0.9465, 0.8505, 0.9021], ["Si", 0.328, 0.8676, 0.5701], ["Si", 0.0547, 0.3831, 0.5791], ["O", 0.0932, 0.101, 0.552], ["O", 0.0992, 0.6417, 0.5311], ["Si", 0.9869, 0.638, 0.5626], ["O", 0.0906, 0.9901, 0.4798], ["O", 0.4675, 0.268, 0.9549], ["Si", 0.0976, 0.9977, 0.6783], ["O", 0.6888, 0.2169, 0.4525], ["Si", 0.6159, 0.2557, 0.5477], ["O", 0.7313, 0.3793, 0.8695], ["Si", 0.0996, 0.3203, 0.8922], ["Si", 0.3093, 0.3539, 0.5763], ["Si", 0.533, 0.6236, 0.8585], ["O", 0.6264, 0.0355, 0.7963], ["O", 0.4388, 0.7056, 0.8351], ["O", 0.5557, 0.1139, 0.9029], ["O", 0.8635, 0.8689, 0.9765], ["O", 0.2054, 0.0365, 0.7777], ["Si", 0.1817, 0.3709, 0.4996], ["O", 0.3676, 0.8772, 0.4433], ["O", 0.6009, 0.6595, 0.428], ["Si", 0.7018, 0.3851, 0.7552], ["O", 0.4141, 0.927, 0.6812], ["Si", 0.6407, 0.4511, 0.8399], ["O", 0.9947, 0.2594, 0.5978], ["O", 0.5678, 0.6104, 0.5288], ["O", 0.5886, 0.7954, 0.5819], ["O", 0.6186, 0.7435, 0.6557], ["Si", 0.2982, 0.0385, 0.8145], ["O", 0.6035, 0.9731, 0.6393], ["O", 0.186, 0.2641, 0.4684], ["O", 0.8482, 0.742, 0.7277], ["O", 0.3508, 0.3949, 0.8061], ["O", 0.1241, 0.4467, 0.9169], ["O", 0.5143, 0.1386, 0.6935], ["O", 0.9173, 0.0167, 0.5918], ["Si", 0.6699, 0.1055, 0.4811], ["O", 0.8583, 0.2165, 0.8283], ["O", 0.0905, 0.8285, 0.8419], ["O", 0.7743, 0.7121, 0.9221], ["O", 0.2071, 0.2718, 0.7643], ["Si", 0.8267, 0.8444, 0.9277], ["O", 0.5095, 0.4775, 0.8612], ["O", 0.2423, 0.7414, 0.7903], ["Si", 0.4961, 0.2822, 0.7009], ["Si", 0.6845, 0.0882, 0.9223], ["O", 0.3998, 0.7762, 0.5404], ["O", 0.3781, 0.8657, 0.9806], ["Si", 0.8871, 0.8773, 0.5831], ["O", 0.0924, 0.0655, 0.6349], ["O", 0.8782, 0.3654, 0.9779], ["Si", 0.64, 0.6033, 0.6655], ["O", 0.8091, 0.7577, 0.4687], ["O", 0.6665, 0.5989, 0.8374], ["O", 0.0275, 0.6246, 0.9666], ["Si", 0.6891, 0.9857, 0.7593], ["Si", 0.8429, 0.6212, 0.4876], ["O", 0.3777, 0.5277, 0.7465], ["Si", 0.5428, 0.3909, 0.6173], ["O", 0.1754, 0.4815, 0.7554]]}, "structure_after_r2scan": {"lattice_angstrom": [[11.115, 0.0, 0.0], [0.0, 11.115, 0.0], [0.0, 0.0, 33.285]], "sites_fractional": [["Ga", 0.0321, 0.9939, 0.4248], ["Ga", 0.2338, 0.2596, 0.4127], ["Ga", 0.9739, 0.4788, 0.4117], ["Ga", 0.2666, 0.7659, 0.4193], ["Ga", 0.4765, 0.9746, 0.4274], ["Ga", 0.7773, 0.275, 0.4145], ["Ga", 0.5254, 0.5135, 0.4145], ["Ga", 0.7223, 0.7396, 0.4087], ["P", 0.1235, 0.3858, 0.372], ["As", 0.3776, 0.1278, 0.3814], ["P", 0.1323, 0.8746, 0.3765], ["As", 0.3704, 0.6201, 0.3772], ["P", 0.6337, 0.376, 0.3738], ["As", 0.8896, 0.1154, 0.381], ["P", 0.6179, 0.8919, 0.3768], ["As", 0.8745, 0.6304, 0.3727], ["Ga", 0.0048, 0.2449, 0.3346], ["Ga", 0.2487, 0.0067, 0.3352], ["Ga", 0.0088, 0.7549, 0.3337], ["Ga", 0.249, 0.5062, 0.3324], ["Ga", 0.5055, 0.2509, 0.3355], ["Ga", 0.7497, 0.0032, 0.3358], ["Ga", 0.5033, 0.75, 0.3367], ["Ga", 0.7449, 0.5019, 0.3321], ["P", 0.125, 0.125, 0.2922], ["As", 0.375, 0.375, 0.2922], ["P", 0.125, 0.625, 0.2922], ["As", 0.375, 0.875, 0.2922], ["P", 0.625, 0.125, 0.2922], ["As", 0.875, 0.375, 0.2922], ["P", 0.625, 0.625, 0.2922], ["As", 0.875, 0.875, 0.2922], ["Ga", 0.0044, 0.0, 0.2505], ["Ga", 0.2456, 0.25, 0.2505], ["Ga", 0.0044, 0.5, 0.2505], ["Ga", 0.2456, 0.75, 0.2505], ["Ga", 0.5044, 0.0, 0.2505], ["Ga", 0.7456, 0.25, 0.2505], ["Ga", 0.5044, 0.5, 0.2505], ["Ga", 0.7456, 0.75, 0.2505], ["P", 0.125, 0.375, 0.2087], ["As", 0.375, 0.125, 0.2087], ["P", 0.125, 0.875, 0.2087], ["As", 0.375, 0.625, 0.2087], ["P", 0.625, 0.375, 0.2087], ["As", 0.875, 0.125, 0.2087], ["P", 0.625, 0.875, 0.2087], ["As", 0.875, 0.625, 0.2087], ["Ga", 0.0044, 0.25, 0.167], ["Ga", 0.2456, 0.0, 0.167], ["Ga", 0.0044, 0.75, 0.167], ["Ga", 0.2456, 0.5, 0.167], ["Ga", 0.5044, 0.25, 0.167], ["Ga", 0.7456, 0.0, 0.167], ["Ga", 0.5044, 0.75, 0.167], ["Ga", 0.7456, 0.5, 0.167], ["P", 0.125, 0.125, 0.1252], ["As", 0.375, 0.375, 0.1252], ["P", 0.125, 0.625, 0.1252], ["As", 0.375, 0.875, 0.1252], ["P", 0.625, 0.125, 0.1252], ["As", 0.875, 0.375, 0.1252], ["P", 0.625, 0.625, 0.1252], ["As", 0.875, 0.875, 0.1252], ["Ga", 0.0104, 0.9947, 0.0832], ["Ga", 0.2483, 0.2479, 0.083], ["Ga", 0.9981, 0.5079, 0.0828], ["Ga", 0.2447, 0.7459, 0.0833], ["Ga", 0.501, 0.0067, 0.0852], ["Ga", 0.7485, 0.2445, 0.083], ["Ga", 0.5126, 0.4907, 0.0833], ["Ga", 0.7423, 0.7491, 0.0841], ["P", 0.1285, 0.3794, 0.0412], ["As", 0.3774, 0.1243, 0.0389], ["P", 0.1155, 0.862, 0.038], ["As", 0.3882, 0.6255, 0.0442], ["P", 0.6296, 0.3611, 0.0389], ["As", 0.8826, 0.1167, 0.0405], ["P", 0.622, 0.8824, 0.0465], ["As", 0.8526, 0.6158, 0.0403], ["Ga", 0.9716, 0.2858, 0.0072], ["Ga", 0.2774, 0.9588, 0.0065], ["Ga", 0.9696, 0.7439, 0.9981], ["Ga", 0.2525, 0.5121, 0.0056], ["Ga", 0.5376, 0.2163, 0.9962], ["Ga", 0.7511, 0.9828, 0.0025], ["Ga", 0.4874, 0.7784, 0.0037], ["Ga", 0.7563, 0.4674, 0.9924], ["O", 0.7265, 0.5218, 0.4749], ["Si", 0.8147, 0.27, 0.8676], ["O", 0.961, 0.3896, 0.7889], ["Si", 0.3051, 0.2835, 0.8353], ["Si", 0.1878, 0.0605, 0.9016], ["Si", 0.0843, 0.7481, 0.7962], ["O", 0.4735, 0.193, 0.5332], ["O", 0.1912, 0.8828, 0.5429], ["O", 0.3131, 0.0871, 0.9259], ["O", 0.1218, 0.6862, 0.9], ["O", 0.9562, 0.9282, 0.6932], ["O", 0.788, 0.2809, 0.7512], ["O", 0.3951, 0.9808, 0.5682], ["O", 0.4095, 0.4134, 0.5837], ["O", 0.0436, 0.3484, 0.5258], ["Si", 0.0252, 0.5002, 0.7648], ["O", 0.9398, 0.3224, 0.8841], ["O", 0.1609, 0.4777, 0.4703], ["Si", 0.5974, 0.489, 0.4982], ["O", 0.6128, 0.9452, 0.7142], ["O", 0.9692, 0.4928, 0.5847], ["O", 0.3006, 0.1938, 0.5815], ["O", 0.8528, 0.6167, 0.5323], ["Si", 0.0099, 0.0977, 0.5918], ["Si", 0.1181, 0.5776, 0.9326], ["O", 0.4523, 0.3309, 0.6535], ["Si", 0.9059, 0.8577, 0.7328], ["O", 0.5359, 0.6644, 0.9018], ["O", 0.3752, 0.2723, 0.879], ["O", 0.1713, 0.8742, 0.6728], ["O", 0.6285, 0.3736, 0.5249], ["O", 0.9501, 0.5355, 0.7241], ["O", 0.2451, 0.5743, 0.9573], ["O", 0.4367, 0.7414, 0.7546], ["O", 0.1694, 0.3828, 0.5928], ["Si", 0.5217, 0.9948, 0.6794], ["Si", 0.7405, 0.8571, 0.4971], ["O", 0.2771, 0.0789, 0.5097], ["Si", 0.1041, 0.6068, 0.4822], ["O", 0.1631, 0.712, 0.458], ["O", 0.1647, 0.3035, 0.8511], ["O", 0.0168, 0.8282, 0.7624], ["O", 0.2772, 0.3526, 0.5233], ["O", 0.9826, 0.1553, 0.7643], ["Si", 0.4197, 0.1849, 0.914], ["O", 0.6596, 0.1003, 0.9711], ["O", 0.5325, 0.5837, 0.7009], ["Si", 0.2808, 0.3908, 0.756], ["O", 0.0241, 0.6151, 0.796], ["O", 0.6107, 0.377, 0.7938], ["O", 0.6089, 0.7267, 0.974], ["O", 0.7314, 0.5162, 0.7476], ["O", 0.5359, 0.0451, 0.4715], ["O", 0.6042, 0.2792, 0.594], ["O", 0.7664, 0.172, 0.9005], ["O", 0.2056, 0.0405, 0.8547], ["O", 0.1375, 0.9266, 0.9142], ["O", 0.364, 0.3045, 0.7252], ["O", 0.8135, 0.853, 0.5378], ["O", 0.5979, 0.3365, 0.7145], ["Si", 0.3027, 0.8219, 0.662], ["Si", 0.898, 0.2591, 0.7822], ["O", 0.3059, 0.8066, 0.6125], ["Si", 0.6327, 0.8366, 0.6201], ["O", 0.5897, 0.5046, 0.6255], ["Si", 0.3633, 0.7731, 0.7954], ["O", 0.6899, 0.1416, 0.5286], ["O", 0.7187, 0.9462, 0.9169], ["O", 0.7768, 0.8306, 0.6176], ["Si", 0.4089, 0.6334, 0.7214], ["Si", 0.6393, 0.6463, 0.9354], ["O", 0.105, 0.18, 0.9136], ["O", 0.667, 0.5107, 0.9497], ["O", 0.3506, 0.1589, 0.8139], ["Si", 0.1237, 0.1412, 0.7518], ["O", 0.9631, 0.5847, 0.4635], ["Si", 0.1533, 0.0041, 0.5175], ["Si", 0.8184, 0.5921, 0.7176], ["O", 0.6018, 0.8183, 0.5011], ["O", 0.9682, 0.7473, 0.5847], ["O", 0.127, 0.0939, 0.7057], ["O", 0.7599, 0.9827, 0.4739], ["O", 0.3635, 0.9141, 0.8087], ["O", 0.4973, 0.459, 0.465], ["Si", 0.0716, 0.8186, 0.8873], ["O", 0.3284, 0.6963, 0.6851], ["O", 0.7584, 0.5756, 0.6734], ["Si", 0.5324, 0.7408, 0.5359], ["Si", 0.3649, 0.109, 0.5476], ["O", 0.8107, 0.9455, 0.7558], ["O", 0.898, 0.3607, 0.4355], ["O", 0.9333, 0.8462, 0.8992], ["Si", 0.3176, 0.8555, 0.5668], ["Si", 0.0348, 0.3635, 0.5751], ["O", 0.0803, 0.0865, 0.5493], ["O", 0.0875, 0.6232, 0.53], ["Si", 0.9725, 0.6201, 0.5608], ["O", 0.0767, 0.9824, 0.4762], ["O", 0.4548, 0.2642, 0.9532], ["Si", 0.0817, 0.9881, 0.6765], ["O", 0.6921, 0.21, 0.4537], ["Si", 0.6025, 0.247, 0.5464], ["O", 0.7165, 0.3763, 0.8643], ["Si", 0.0821, 0.3131, 0.8907], ["Si", 0.292, 0.3372, 0.5718], ["Si", 0.5167, 0.6176, 0.8562], ["O", 0.6085, 0.0392, 0.7918], ["O", 0.421, 0.7004, 0.8334], ["O", 0.5374, 0.1033, 0.9026], ["O", 0.8539, 0.865, 0.9741], ["O", 0.1823, 0.03, 0.7772], ["Si", 0.1591, 0.3507, 0.4956], ["O", 0.3612, 0.8744, 0.442], ["O", 0.595, 0.6572, 0.4228], ["Si", 0.6805, 0.3794, 0.7511], ["O", 0.3974, 0.9218, 0.6777], ["Si", 0.622, 0.4464, 0.8358], ["O", 0.9736, 0.2417, 0.5935], ["O", 0.5645, 0.6013, 0.5276], ["O", 0.5837, 0.7993, 0.5765], ["O", 0.5892, 0.7332, 0.6498], ["Si", 0.2804, 0.0327, 0.8125], ["O", 0.5887, 0.9664, 0.6365], ["O", 0.1643, 0.2483, 0.461], ["O", 0.8288, 0.7365, 0.7241], ["O", 0.3292, 0.3888, 0.8037], ["O", 0.1072, 0.4388, 0.916], ["O", 0.4985, 0.1334, 0.6893], ["O", 0.9046, 0.9981, 0.5877], ["Si", 0.6669, 0.0984, 0.4817], ["O", 0.8428, 0.2108, 0.8246], ["O", 0.0753, 0.8194, 0.8391], ["O", 0.7632, 0.7079, 0.9188], ["O", 0.1879, 0.2632, 0.7621], ["Si", 0.815, 0.84, 0.9255], ["O", 0.4922, 0.4714, 0.8583], ["O", 0.2256, 0.7341, 0.7871], ["Si", 0.4755, 0.2758, 0.6977], ["Si", 0.6697, 0.0834, 0.9202], ["O", 0.3886, 0.759, 0.5383], ["O", 0.3753, 0.8675, 0.979], ["Si", 0.8705, 0.8588, 0.5826], ["O", 0.0754, 0.0546, 0.6326], ["O", 0.8733, 0.3646, 0.9764], ["Si", 0.6175, 0.5961, 0.6624], ["O", 0.8003, 0.7503, 0.4669], ["O", 0.647, 0.594, 0.833], ["O", 0.0157, 0.6217, 0.9648], ["Si", 0.6717, 0.9814, 0.7565], ["Si", 0.8324, 0.612, 0.4851], ["O", 0.359, 0.5197, 0.7439], ["Si", 0.5183, 0.3825, 0.6149], ["O", 0.1555, 0.4709, 0.749]]}, "definitions": "The barrier for holes is the channel's valence edge less the insulator's, and that for electrons is the insulator's conduction edge less the channel's. By our own rule, the glass's valence edge passes over one filled level for every 20 anions, which in oxides usually puts it 0.2 to 0.7 eV under the highest, and with nitrogen can put it further. Its conduction edge passes over up to as many empty levels that are spread over fewer than ten atoms.", "run_times": ["r²SCAN and HSE06 on the channel's crystal in our DFT code (8 atoms): 49 s on 16 vCPUs (AMD EPYC).", "melt, quench and vibrations of the glass with PET-MAD, 6 runs (117 atoms): 2,438 to 2,602 s each on 4 vCPUs (AMD EPYC).", "r²SCAN relaxation of the glass in our DFT code, 6 runs (117 atoms): 114 to 294 s each on 16 vCPUs (AMD EPYC, Intel Xeon).", "levels of the glass in our DFT code, once with HSE06 and twice with dielectric-dependent PBE0, 6 runs (117 atoms): 205 to 374 s each on 16 vCPUs (AMD EPYC, Intel Xeon).", "melt and quench of the insulator on the channel with PET-MAD, 10 runs (241 atoms): 637 to 1,787 s each on 16 vCPUs (AMD EPYC, Intel Xeon).", "r²SCAN relaxation of the stack in our DFT code, 10 runs (241 atoms): 164 to 292 s each on 16 vCPUs (AMD EPYC, Intel Xeon)."]}